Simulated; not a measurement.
{"formula": "Ca2CuZn2P3", "space_group": "P6_3/mmc", "property": "point defect", "of": {"defect": "Zn vacancy"}, "method": {"name": "HSE06 supercell at one k-point, with the atoms held where r²SCAN left them after a search in PBEsol, and corrected for its size", "program": "VASP 6.6.1, with our DFT code for the band gap and the permittivities, and pydefect 0.10.1 for the correction", "known_error": "This sort of defect wasn't checked systematically, but donors' levels deeper than 0.1 eV were 0.3 eV from measured ones on average, and anion vacancies' 0.5 eV."}, "notes": ["Charges from +2 to −2 were calculated, in a supercell of 112 atoms whose images lie 10.6 Å apart. There, at one mean-value k-point, away from Γ, VASP relaxed 22 defect structures with PBEsol, and then, with r²SCAN, the best at each charge that the defect held. A relaxation stops, often at its first step in the second functional, once it is predicted to gain under 4 meV more in the first or 8 meV in the second, and that gain is counted. One that runs out of steps may have up to 50 meV left. The size correction (after Kumagai and Oba) uses a static permittivity of 16 to 20 by axis.", "At a charge of 0 or above, the vacancy's holes can bond the anions around it in many ways. So further starting structures brought those anions together, or moved one towards the empty site. The most promising new structures, if any, were also relaxed in r²SCAN, and count where it finds them clearly lower. A still lower one isn't ruled out."], "caution": "Some of these results are doubtful; see the notes after them.", "structure": {"cell": {"a": 4.015, "c": 21.465}, "sites": [["Ca", "4e", 0, 0, 0.1586], ["Cu", "2c", "1/3", "2/3", 0.25], ["Zn", "4f", "1/3", "2/3", 0.5424], ["P", "2d", "1/3", "2/3", 0.75], ["P", "4f", "1/3", "2/3", 0.0749]], "relaxed_in": "r²SCAN", "starting_structure": "a measured one from the Crystallography Open Database"}, "values": {"host_band_gap_eV": 0.88, "stable_charges": null, "transition_levels": [{"charges": "0/-1", "above_valence_band_eV": null, "below_conduction_band_eV": null}, {"charges": "-1/-2", "above_valence_band_eV": null, "below_conduction_band_eV": null}]}, "ground_state": {"method": "r²SCAN", "program": "our DFT code", "energy_above_hull_meV_per_atom": 0, "magnetic_order": "none"}, "notes_on_the_results": {"notes": ["VASP then ran HSE06 on two of the defect's structures and on the perfect cell, with the atoms held. Those are the states that were stable in r²SCAN or might become so, and the hybrid hasn't tested any other charge. The valence-band top is the perfect cell's highest level, moved by r²SCAN's step from its k-point to the true top, and the gap of 0.9 eV is HSE06's by our DFT code.", "As the Fermi level rises through the gap, the defect's charge seems to go from 0 to −1, then −2. (0/−1) isn't settled: at a charge of 0, a further hole may well be held like the one before it, but this method can't show by how much. (−1/−2) isn't settled: at a charge of −1, not every starting structure settled in the search for a distortion that traps its hole. It isn't known whether the defect can turn positive.", "Counting from the valence-band top, the study from r²SCAN's energies, in the same gap, has (0/−1) not settled; (−1/−2) not settled. Not all of that study's levels are settled.", "At a charge of −2, its 4 nearest P (at first 2.42 to 2.52 Å away) move about 0.05 Å outwards, and its 3 nearest Zn (at first 2.95 Å away) move about 0.2 Å inwards.", "In HSE06 some of the charge is in a band at a charge of −1, so that state is left out.", "These further numbers aren't settled. A state at a charge of −1 isn't counted, since some of the charge is in a band. If it is counted, then by HSE06's own states, at −1 and −2, (−1/−2) lies 0.13 eV inside the valence band. The energy of so spread a hole depends on the cell. At its one k-point, the perfect crystal's highest filled level lies 0.44 eV below the valence-band top, and the hole gains up to 0.06 eV by exchange with itself.", "The remaining notes are on the crystal's structure and ground state.", "In r²SCAN, a gap as narrow as this crystal's is often half the real one, or less."]}, "run_times": {"this_property": ["Our DFT code, r²SCAN single point (16 atoms, 72 k-points): 12 s on 4 vCPUs (AMD EPYC).", "Our DFT code, HSE06 single point with band energies (16 atoms, 98 k-points, bands at 1 k-point): 2.2 min on 16 vCPUs (AMD EPYC).", "Our DFT code, r²SCAN single point with band energies (16 atoms, 98 k-points, bands at 4 k-points): 12 s on 4 vCPUs (AMD EPYC).", "Our DFT code, r²SCAN DFPT Γ-point phonons, permittivity and Born charges with their ground state (16 atoms, 162 k-points, further k-points of its own for the field's response): 1.8 min on 16 vCPUs (AMD EPYC).", "pydefect, finite-size charge corrections, 20 runs: 2 to 3 s each on 4 vCPUs, summing to 51 s.", "Its runs, timed or not, include those on the perfect crystal, and the semilocal search for the defect's structures."]}}